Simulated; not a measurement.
{"formula": "CaZn2Al2", "space_group": "P4/nmm", "property": "electric field gradients and quadrupole couplings", "method": {"name": "r²SCAN", "program": "dft", "known_error": "In our tests on 74 crystals, 83 quadrupole couplings of various elements lay typically 10% from the measured ones, and within 25% four times in five, though small ones can be far off."}, "notes": ["The gradients are for atoms at rest. Vzz is the tensor's principal value of largest size. A coupling is the size of eQVzz/h, for the isotope's tabulated quadrupole moment Q (Stone, IAEA, INDC(NDS)-0833, 2021). A site's number counts its element's sites in the structure's order."], "caution": "Some of these results are doubtful; see the notes after them.", "values": {"sites": {"Ca": {"Vzz_1e21_V_per_m2": 1.14, "asymmetry": 0.0, "isotope": "43Ca", "quadrupole_coupling_size_MHz": 1.12, "highest_NQR_line_MHz": 0.241}, "Zn1": {"Vzz_1e21_V_per_m2": -2.38, "asymmetry": 0.0, "isotope": "67Zn", "quadrupole_coupling_size_MHz": 7.03, "highest_NQR_line_MHz": 2.11}, "Zn2": {"Vzz_1e21_V_per_m2": -1.99, "asymmetry": 0.0, "isotope": "67Zn", "quadrupole_coupling_size_MHz": 5.88, "highest_NQR_line_MHz": 1.76}, "Al1": {"Vzz_1e21_V_per_m2": -0.9, "asymmetry": 0.0, "Vzz_axis": "along c", "isotope": "27Al", "quadrupole_coupling_size_MHz": 3.17, "highest_NQR_line_MHz": 0.952}, "Al2": {"Vzz_1e21_V_per_m2": -0.73, "asymmetry": 0.0, "Vzz_axis": "along c (towards a neighbouring Zn)", "isotope": "27Al", "quadrupole_coupling_size_MHz": 2.61, "highest_NQR_line_MHz": 0.782}}}, "structure": {"origin_choice": 2, "cell": {"a": 4.169, "c": 11.054}, "sites": [["Ca", "2c", 0.25, 0.25, 0.2489], ["Zn", "2a", 0.75, 0.25, 0], ["Zn", "2c", 0.25, 0.25, 0.6396], ["Al", "2b", 0.75, 0.25, 0.5], ["Al", "2c", 0.25, 0.25, 0.8653]], "relaxed_in": "r²SCAN", "starting_structure": "a calculated one from the Alexandria database"}, "ground_state": {"method": "r²SCAN", "program": "dft", "energy_above_hull_meV_per_atom": 42, "magnetic_order": "none"}, "notes_on_the_results": {"notes": ["By Löwdin's projections, Al1's p orbital along the axis of Vzz holds 1.06 electrons, and the two across it 0.83 each on average; Al2's p orbital along the axis of Vzz holds 1.06 electrons, and the two across it 1.01 each on average. These counts move charge from anions to cations, so they compare only between sites with like neighbours, and to about 0.03 electron. In our tests such counts followed large changes of a gradient, but not always those of about 10%.", "At Ca, Zn1 and Zn2, a coarser mesh of k-points may change the gradient by up to a quarter, or by 0.04 × 10²¹ V/m² where it is small.", "The remaining notes are on the crystal's structure and ground state.", "The crystal lies 42 meV per atom above another structure of this formula, one from the Materials Project in space group I4/mmm."]}, "run_times": {"this_property": ["r²SCAN single point with electric field gradients (10 atoms, 1,960 k-points): 16 s on 16 vCPUs (AMD EPYC).", "r²SCAN single point with electric field gradients (10 atoms, 968 k-points): 18 s on 4 vCPUs (AMD EPYC).", "r²SCAN single point (10 atoms, 432 k-points): 13 s on 4 vCPUs (AMD EPYC).", "Together these used 6.3 vCPU-minutes."]}}